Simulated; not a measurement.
{"formula": "RhAg2Ga8", "space_group": "C2/m", "property": "orbital make-up of the electronic states", "method": {"name": "r²SCAN, with Löwdin's projections of the states", "program": "our DFT code", "known_error": "In our tests on 61 crystals, our DFT code and VASP agreed within 0.05 eV on a centre and 1 point on a share nine times in ten, but another choice of orbitals often changes a share by 10 to 60% of itself, and typically moves a centre by 0.1 eV, or by 0.3 for an early metal's d and 0.7 for a metal's p."}, "notes": ["Our DFT code projects the states on free atoms' orbitals, made orthogonal by Löwdin's method, and our own script averages over energy, so counts and shares are approximate.", "A shell's centre is the mean energy of the middle 80% of its filled states, over all its element's atoms, and its marks are the means around their 10% and 90% points. Its count includes its share of the bonds, so a formally empty shell has one too.", "Energies are from the Fermi level, and states are counted down to −12 eV, or −17 for Ga 4s and Ga 4p. A shell may have gaps between its marks, so its centre is a mean and needn't be a level. Weight in a distant band can pull a mark far out, and the centre too.", "Densities of states are of both spins, and are converged to about 5%, except beside narrow peaks and in dips. Those at the Fermi level are averaged over about 0.1 eV, so beside a steep edge they take in its tail.", "The rest of the states lies in shells that aren't named, such as most elements' outer s, or in no orbital, as between the atoms. Most metals' empty p shells aren't projected on, so their neighbours' counts and shares take in part of that weight."], "structure": {"cell": {"a": 17.276, "b": 4.204, "c": 5.346, "beta": 95.87}, "sites": [["Rh", "2a", 0, 0, 0], ["Ag", "4i", 0.3128, 0, 0.441], ["Ga", "4i", 0.1111, 0, 0.3309], ["Ga", "4i", 0.129, 0, 0.8217], ["Ga", "4i", 0.2911, 0, 0.9186], ["Ga", "4i", 0.4914, 0, 0.2619]], "relaxed_in": "r²SCAN", "starting_structure": "a calculated one from the Alexandria database"}, "values": {"filled_shells": {"Rh 4d": {"electrons_per_atom": 8.4, "centre_eV": -3.27, "lower_mark_eV": -5.3, "upper_mark_eV": -1.6}, "Ag 4d": {"electrons_per_atom": 9.7, "centre_eV": -5.55, "lower_mark_eV": -6.6, "upper_mark_eV": -4.3}, "Ga 4s": {"electrons_per_atom": 1.1, "centre_eV": -6.4, "lower_mark_eV": -10.0, "upper_mark_eV": -1.9}, "Ga 4p": {"electrons_per_atom": 2.0, "centre_eV": -4.06, "lower_mark_eV": -8.7, "upper_mark_eV": -0.9}}, "states_at_the_fermi_level_per_eV_per_atom": 0.27, "mean_states_per_eV_per_atom_in_ranges_from_the_fermi_level": {"−1.5 to 0 eV": 0.31, "−0.3 to 0 eV": 0.24, "0 to 0.3 eV": 0.28, "0 to 1.5 eV": 0.34}, "shares_at_the_fermi_level_percent": {"Ga 4p": 60, "Ga 4s": 18, "Rh 4d": 10, "Ag 4d": 4, "the rest": 7}, "states_at_the_fermi_level_per_eV_per_atom_of_its_element": {"Rh 4d": 0.3, "Ag 4d": 0.06, "Ga 4s": 0.067, "Ga 4p": 0.22}}, "ground_state": {"method": "r²SCAN", "program": "our DFT code", "energy_above_hull_meV_per_atom": 67, "magnetic_order": "none"}, "notes_on_the_results": {"notes": ["Within 1.5 eV of the Fermi level the density of states, per eV and atom and averaged over about 0.1 eV, is highest (0.44) at −1.45 eV. Within 1.5 eV of the Fermi level it is lowest (0.21) at −0.45 eV."]}, "run_times": {"this_property": ["Our DFT code, r²SCAN single point with density of states (11 atoms, 567 k-points, 3,328-point k-mesh for the density of states): 91 s on 16 vCPUs (AMD EPYC)."]}}